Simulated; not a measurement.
{"material": "amorphous SiO₂/largely crystalline HfO₂ with an oxide layer of 75% Nd and 25% Sm", "family": "dipole layers between amorphous silica and largely crystalline hafnia", "design": {"dopant": "Sm", "codopant": "Nd", "share": 75}, "added_cations_1e14_per_cm2": {"Nd": 5.44, "Sm": 1.81}, "method": "Learned potentials made this structure. NEP89 quenched the two films, and PET-MAD relaxed them, and then, with every mass set to 25 u, melted the middle of the stack at 5000 K, held it at 3200 K for 4.5 ps, cooled it to 1400 K in 9 ps and then to 100 K, and relaxed it. r²SCAN in our DFT code at 500 eV (PAW, Γ point, dipole correction) then relaxed it for up to 12 steps, towards 0.12 eV/Å. Atoms tagged 0 stayed where the potentials put them, and those tagged 2 moved as one body. The undoped stacks' and crystalline oxides' values were calculated beforehand in our DFT code, with the same PAW files. A threshold shift is the vacuum step of a blank, which is the same stack with a layer of HfO₂, less this stack's. The learned potential is poor for open 4f shells, so it melted La in place of Nd, and only the DFT relaxation tells the two apart. There Nd is trivalent, with its 4f electrons held in the core, so their levels are left out of the gap. The learned potential is poor for open 4f shells, so it melted Y in place of Sm, and only the DFT relaxation tells the two apart. There Sm is trivalent, with its 4f electrons held in the core, so their levels are left out of the gap.", "check_against_measurements": "This method missed its check: for six elements, differences between mean shifts were 0.32 V off, where 0.25 was allowed and predicting no change gives 0.44. That supports a large change's direction, and not its size. The other quantities are unchecked. No measured shift was compared for Nd. No measured shift was compared for Sm.", "limits": "There is no silicon channel, gate metal or fixed charge, and the layer was put at the interface by hand. The potentials have no explicit long-range electrostatics. PET-MAD's energies favour large dipoles more than r²SCAN's do, so it probably exaggerates differences between layers. The slab's free faces can set its gap. The melt's height is fixed by an assumed volume for each oxide, which the added thickness mostly repeats.", "note": "This is one small glass. Its step scatters from glass to glass by 0.6 to 1.2 V, depending on the layer, so only the mean of many is a prediction. A state's shares are as our DFT code divides it among the atoms, and another division would give other shares.", "caution": "Some of these results are doubtful; see the notes after them.", "zero_of_the_shifts": "The blank only adds HfO₂ to HfO₂, which should shift nothing, yet its vacuum step lies 0.26 ± 0.05 V from that of the stack with no layer, for an unknown cause. So the zero of these shifts is unsure by about that much, and those from the blank were mostly more negative than the measured ones.", "threshold_shift_of_all_cells_V": {"mean": -0.48, "standard_error": 0.07, "cells": 128, "mean_from_the_stack_with_no_layer": -0.215}, "r2SCAN": {"vacuum_step_hafnia_less_silica_eV": -1.383, "slab_gap_eV": 4.32, "highest_filled_state_shares": {"O": 0.95, "Si": 0.02, "Hf": 0.01, "Sm": 0.0, "Nd": 0.02}, "lowest_empty_state_shares": {"O": 0.39, "Si": 0.0, "Hf": 0.61, "Sm": 0.0, "Nd": 0.0}, "threshold_shift_V": 0.044, "largest_force_left_eV_per_angstrom": 0.547, "dopants": {"Nd": {"effective_coordination_number": 5.36, "oxygen_bond_angstrom": 2.372, "share_of_its_oxygens_on_Si": 0.43, "share_of_its_oxygens_on_Hf": 0.54}, "Sm": {"effective_coordination_number": 5.77, "oxygen_bond_angstrom": 2.33, "share_of_its_oxygens_on_Si": 0.5, "share_of_its_oxygens_on_Hf": 0.58}}, "Si_O_Si_bridges": 42, "oxygens_on_one_Si": 12, "O_O_bonds": 0}, "structure_from_the_learned_potentials": {"cell_angstrom": [10.5, 10.5, 30.0], "elements": "O Si O O O O Si O O O Si O O O Si O O Si O Si O Si O O O Si O Si Si O Si Si O O O O Si O O O O O Si O O O O O Si Si Si Si O O O O O O O O Si O O Si Si Si O O Si O Si O Hf O O O Hf Hf Hf O O O Hf Hf O O O Hf Hf O O Hf O O O O Hf O O Hf Hf Hf O O O O O O Hf O Hf O O O O O Hf O Hf Hf O Hf O Hf O O O O O O Hf O Hf O O O O O Hf Hf O O O O O Sm O O O Nd O Nd O O O O O O O Nd Nd Nd Nd Sm", "tags": "10101111011001011011101010001011110111000010000100101010010000010110110022222221112212211212111112211222112221112121212121212121221122121211121111111111111111111111", "positions_angstrom": [[9.411, 2.936, 13.842], [9.276, 6.598, 9.08], [1.244, 9.895, 10.484], [2.996, 5.014, 5.363], [8.373, 2.699, 11.196], [0.129, 4.886, 12.29], [4.077, 5.082, 13.785], [2.418, 0.85, 14.453], [1.563, 6.036, 7.094], [8.936, 6.284, 10.636], [0.226, 0.462, 11.186], [9.256, 2.443, 7.648], [2.486, 1.594, 9.088], [9.236, 9.156, 14.935], [8.118, 1.306, 7.537], [0.124, 0.406, 12.771], [2.744, 6.025, 11.351], [5.619, 5.34, 8.634], [3.124, 0.329, 11.885], [2.879, 9.753, 10.667], [8.055, 4.892, 12.714], [3.418, 9.474, 7.617], [4.084, 6.7, 13.376], [8.483, 7.932, 8.562], [6.857, 0.05, 14.237], [4.455, 5.193, 6.066], [5.246, 6.572, 5.704], [1.819, 4.564, 6.431], [6.378, 1.13, 13.161], [4.248, 5.209, 7.724], [3.634, 0.321, 13.462], [1.673, 2.762, 9.845], [4.373, 4.265, 12.42], [5.212, 4.965, 14.91], [0.328, 7.123, 9.027], [2.828, 3.684, 10.448], [9.158, 7.525, 14.768], [0.843, 2.023, 11.027], [0.644, 3.569, 8.935], [4.739, 2.2, 7.78], [10.146, 8.079, 6.653], [4.772, 8.794, 7.042], [9.339, 5.829, 12.171], [6.522, 4.073, 8.115], [7.016, 1.912, 6.503], [3.622, 9.763, 9.22], [6.17, 6.789, 8.162], [6.795, 0.73, 11.599], [5.922, 2.996, 7.024], [5.887, 7.631, 6.789], [7.9, 1.267, 10.517], [8.675, 8.676, 7.136], [4.805, 1.421, 13.376], [8.685, 10.321, 7.185], [9.278, 0.381, 10.444], [0.257, 4.085, 6.328], [2.465, 3.141, 6.952], [1.693, 7.894, 13.139], [2.119, 8.528, 7.47], [7.323, 1.287, 8.951], [10.026, 3.853, 7.781], [3.101, 0.407, 6.884], [5.366, 3.873, 5.764], [3.78, 4.839, 11.025], [0.922, 7.451, 7.533], [8.283, 3.278, 12.733], [6.959, 2.644, 13.452], [9.201, 5.213, 8.181], [2.928, 7.318, 12.338], [5.096, 5.222, 10.149], [3.167, 1.871, 7.632], [7.318, 8.254, 6.299], [9.665, 2.369, 23.107], [8.31, 9.373, 24.568], [3.06, 5.869, 24.578], [8.31, 5.868, 24.569], [9.678, 5.868, 23.1], [7.009, 4.116, 24.206], [9.678, 9.37, 23.099], [6.962, 5.952, 20.805], [3.48, 6.93, 16.186], [6.384, 3.794, 19.8], [1.763, 7.618, 24.207], [7.015, 7.619, 24.199], [1.456, 0.652, 18.841], [8.252, 0.633, 22.617], [5.86, 2.371, 24.635], [0.268, 9.362, 19.337], [8.116, 7.557, 20.422], [3.002, 4.111, 22.626], [7.504, 2.425, 16.833], [1.755, 0.621, 24.214], [9.497, 5.856, 20.985], [4.314, 7.56, 19.006], [5.822, 5.004, 17.401], [3.846, 4.496, 18.863], [5.62, 9.24, 19.01], [0.608, 2.369, 24.637], [5.531, 4.117, 22.822], [2.34, 0.857, 16.766], [2.808, 4.229, 20.511], [4.426, 5.869, 23.105], [0.282, 4.116, 22.824], [5.87, 5.874, 24.627], [4.097, 9.413, 14.06], [8.993, 2.329, 20.741], [3.014, 7.621, 22.623], [5.53, 0.623, 22.823], [4.414, 2.37, 23.114], [0.678, 1.769, 16.409], [2.995, 0.454, 20.324], [4.198, 5.882, 20.997], [5.871, 9.368, 24.629], [6.798, 7.474, 18.827], [5.541, 7.621, 22.811], [9.254, 0.178, 18.725], [7.008, 0.622, 24.206], [9.13, 4.571, 18.744], [4.425, 9.371, 23.107], [1.672, 7.396, 16.702], [3.051, 2.372, 24.595], [2.932, 7.654, 20.462], [8.252, 4.11, 22.618], [8.137, 4.257, 20.524], [0.618, 5.873, 24.631], [1.357, 5.512, 17.479], [3.059, 9.372, 24.579], [3.702, 2.328, 20.765], [0.282, 0.623, 22.824], [3.001, 0.633, 22.628], [5.559, 5.818, 19.283], [1.697, 9.37, 20.756], [1.757, 4.116, 24.214], [8.302, 2.371, 24.586], [1.697, 6.046, 20.606], [0.292, 7.62, 22.814], [3.561, 2.44, 16.786], [8.265, 7.621, 22.613], [8.117, 0.427, 20.458], [0.27, 5.797, 19.195], [9.506, 9.385, 20.963], [0.618, 9.366, 24.63], [6.588, 0.699, 19.248], [9.647, 7.609, 19.017], [0.076, 7.128, 15.504], [3.513, 4.704, 16.66], [7.785, 6.886, 15.346], [3.496, 8.4, 11.29], [6.965, 9.221, 20.648], [7.324, 4.502, 15.722], [3.994, 0.188, 18.579], [10.175, 2.445, 18.337], [4.254, 9.411, 20.896], [2.702, 4.545, 14.465], [1.701, 9.425, 16.341], [1.073, 3.764, 19.663], [6.088, 9.474, 17.02], [1.606, 7.878, 18.699], [9.296, 7.132, 13.169], [7.913, 0.217, 16.243], [5.434, 2.411, 18.271], [1.081, 3.058, 13.386], [5.39, 8.016, 15.268], [0.838, 9.497, 14.218]]}, "structure_after_r2SCAN": {"cell_angstrom": [10.5, 10.5, 30.0], "elements": "O Si O O O O Si O O O Si O O O Si O O Si O Si O Si O O O Si O Si Si O Si Si O O O O Si O O O O O Si O O O O O Si Si Si Si O O O O O O O O Si O O Si Si Si O O Si O Si O Hf O O O Hf Hf Hf O O O Hf Hf O O O Hf Hf O O Hf O O O O Hf O O Hf Hf Hf O O O O O O Hf O Hf O O O O O Hf O Hf Hf O Hf O Hf O O O O O O Hf O Hf O O O O O Hf Hf O O O O O Sm O O O Nd O Nd O O O O O O O Nd Nd Nd Nd Sm", "tags": "10101111011001011011101010001011110111000010000100101010010000010110110022222221112212211212111112211222112221112121212121212121221122121211121111111111111111111111", "positions_angstrom": [[9.146, 3.101, 13.844], [9.276, 6.598, 9.08], [1.302, 9.962, 10.573], [2.996, 5.014, 5.363], [8.356, 2.751, 11.122], [-0.014, 4.831, 12.249], [4.081, 4.721, 13.533], [2.764, -0.12, 14.577], [1.563, 6.036, 7.094], [8.89, 6.331, 10.601], [0.334, 0.59, 11.218], [9.256, 2.443, 7.648], [2.486, 1.594, 9.088], [9.088, 8.706, 15.147], [8.118, 1.306, 7.537], [0.238, 0.547, 12.819], [2.609, 5.796, 11.35], [5.619, 5.34, 8.634], [3.379, 0.04, 11.947], [2.919, 9.634, 10.679], [7.88, 4.971, 12.521], [3.418, 9.474, 7.617], [4.115, 6.354, 13.179], [8.483, 7.932, 8.562], [7.495, 0.296, 14.11], [4.455, 5.193, 6.066], [5.246, 6.572, 5.704], [1.819, 4.564, 6.431], [6.541, 1.084, 13.139], [4.248, 5.209, 7.724], [3.983, -0.242, 13.464], [1.738, 2.817, 9.79], [4.314, 3.939, 12.144], [5.224, 4.621, 14.649], [0.328, 7.123, 9.027], [2.988, 3.804, 9.926], [9.072, 7.127, 14.75], [1.02, 2.141, 11.098], [0.644, 3.569, 8.935], [4.739, 2.2, 7.78], [10.146, 8.079, 6.653], [4.772, 8.794, 7.042], [9.239, 5.824, 12.102], [6.522, 4.073, 8.115], [7.016, 1.912, 6.503], [3.622, 9.763, 9.22], [6.17, 6.789, 8.162], [6.842, 0.704, 11.545], [5.922, 2.996, 7.024], [5.887, 7.631, 6.789], [7.937, 1.285, 10.496], [8.675, 8.676, 7.136], [4.994, 1.012, 13.615], [8.685, 10.321, 7.185], [9.391, 0.509, 10.463], [0.257, 4.085, 6.328], [2.465, 3.141, 6.952], [1.818, 7.7, 13.31], [2.119, 8.528, 7.47], [7.323, 1.287, 8.951], [10.026, 3.853, 7.781], [3.101, 0.407, 6.884], [5.366, 3.873, 5.764], [3.786, 4.799, 10.872], [0.922, 7.451, 7.533], [8.119, 3.38, 12.608], [6.773, 2.718, 13.244], [9.201, 5.213, 8.181], [2.896, 7.094, 12.313], [5.132, 5.364, 10.16], [3.167, 1.871, 7.632], [7.318, 8.254, 6.299], [9.747, 1.876, 22.693], [8.392, 8.88, 24.154], [3.141, 5.376, 24.164], [8.391, 5.376, 24.155], [9.759, 5.375, 22.686], [7.09, 3.623, 23.793], [9.759, 8.877, 22.685], [7.083, 5.48, 20.434], [3.483, 6.552, 15.905], [6.445, 3.322, 19.534], [1.845, 7.126, 23.794], [7.096, 7.126, 23.785], [1.482, 0.354, 18.59], [8.333, 0.14, 22.203], [5.942, 1.878, 24.222], [0.388, 8.881, 18.729], [8.216, 7.099, 20.012], [3.083, 3.618, 22.212], [7.587, 2.019, 16.783], [1.837, 0.128, 23.801], [9.587, 5.378, 20.573], [4.353, 7.037, 18.651], [5.845, 4.51, 17.143], [3.933, 3.95, 18.589], [5.635, 8.713, 18.692], [0.689, 1.876, 24.223], [5.612, 3.624, 22.409], [2.489, 0.412, 16.6], [2.819, 3.706, 20.15], [4.507, 5.376, 22.691], [0.363, 3.624, 22.41], [5.951, 5.381, 24.213], [4.745, 8.891, 13.673], [9.078, 1.83, 20.307], [3.096, 7.128, 22.209], [5.611, 0.13, 22.409], [4.495, 1.878, 22.7], [0.902, 1.459, 16.01], [3.014, -0.02, 19.98], [4.254, 5.383, 20.626], [5.952, 8.875, 24.215], [6.846, 7.002, 18.48], [5.622, 7.128, 22.397], [9.33, -0.264, 18.244], [7.09, 0.129, 23.792], [9.198, 4.102, 18.323], [4.506, 8.878, 22.693], [1.652, 6.917, 16.352], [3.133, 1.879, 24.182], [2.961, 7.128, 20.079], [8.334, 3.617, 22.204], [8.24, 3.769, 20.112], [0.7, 5.38, 24.217], [1.391, 5.01, 17.046], [3.141, 8.879, 24.165], [3.823, 1.826, 20.395], [0.363, 0.13, 22.41], [3.082, 0.14, 22.214], [5.632, 5.323, 18.989], [1.75, 8.853, 20.24], [1.838, 3.623, 23.8], [8.384, 1.878, 24.172], [1.75, 5.499, 20.28], [0.374, 7.127, 22.4], [3.715, 1.942, 16.536], [8.347, 7.128, 22.2], [8.225, -0.078, 20.018], [0.35, 5.325, 18.817], [9.612, 8.928, 20.48], [0.699, 8.874, 24.216], [6.695, 0.126, 18.736], [9.694, 7.133, 18.567], [-0.004, 6.57, 15.289], [3.543, 4.228, 16.394], [7.754, 6.324, 15.204], [3.276, 8.143, 11.155], [7.042, 8.752, 20.288], [7.333, 3.951, 15.528], [3.982, -0.278, 18.222], [10.204, 1.986, 17.913], [4.305, 8.918, 20.504], [2.681, 4.202, 14.174], [1.274, 8.996, 16.541], [1.124, 3.273, 19.221], [5.946, 8.895, 16.681], [1.638, 7.179, 18.384], [9.244, 7.129, 13.095], [7.722, -0.257, 16.27], [5.471, 1.956, 18.08], [0.824, 3.046, 13.396], [5.482, 7.3, 15.064], [0.624, 9.313, 14.182]]}, "notes_on_the_results": {"known_limit": "Where our DFT code holds a lanthanide's 4f shell in the core, it uses pslibrary's PAW files with an added f projector. That projector was set by agreement with VASP, so a repeat in VASP isn't wholly independent. "}, "run_times": ["melt and quench of 2 cells with the learned potential PET-MAD, 64 runs (164 atoms): 2,916 to 4,838 s each on 4 vCPUs (AMD EPYC, Intel Xeon).", "r²SCAN relaxation in our DFT code, 128 runs (164 atoms): 154 to 1,115 s each on 16 vCPUs (AMD EPYC, Intel Xeon).", "HSE06 single point in our DFT code, 4 runs (164 atoms): 474 to 1,267 s each on 16 vCPUs (AMD EPYC, Intel Xeon)."]}